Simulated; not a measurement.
{"series": "Core levels after a step on amorphous InGaZnO₄ with 6.9 OH per nm²: first a precursor of Si binds at O–H and loses Cl as HCl; and in this step H₂O replaces the grafted group's Cl with OH, releasing HCl", "what_changes": "the rest of the precursor", "about": "These values are gathered from the members' own records, and the series may have further members that aren't given here. A pair of members is compared in the methods that have both. The methods disagree on it if two put it in opposite orders, each by more than any stated margin, and it's otherwise too close to tell if one is within that margin. Signs are counted likewise. A percentage is null where the mean size is within the margin. Agreement between methods doesn't show that they're right.", "quantities": [{"quantity": "Si 2p3/2 binding energy from the clean face's vacuum level, in eV", "methods_and_checks": ["Plane-wave PAW DFT in VASP 6.6.1, as the difference of total energies with and without a core hole, corrected on a surface for the hole's periodic images. Each functional takes the same structure, which r²SCAN+rVV10 in our DFT code relaxed, mostly from a learned potential's proposal. Each element's binding energies are tied to one measured line, so the functionals' agreement on their size shows little, and it's their changes between members that test them. The runs have a frozen core, and on our test molecules r²SCAN's 2p shifts of Al, Si, P and S were on average 6 to 7% larger than all-electron PySCF's, by up to 0.6 eV, and some metals' were off by as large a share or more. A small shift whose initial- and final-state parts nearly cancel can be off by a larger one. A member with unlike atoms of an element gives the sort that its note names. Unless the quantity names an element, that atom can be of another element from one member to the next, as the one that binds comes first. Outside metals each face has its own zero, its vacuum level, so a change of binding energy between faces includes that of their potentials, and spectra wouldn't show it as it stands. Members can differ in their site and coverage, and their own records have the known errors."], "members": [{"member": "SiCl₄", "note": "2p3/2 of Si in Cl2HOSi, bonded to O and 2 Cl, and to O of the surface; its sort is unchecked against measurements", "r²SCAN": 107.58, "HSE06": 107.69, "PBEsol": 107.29}, {"member": "SiHCl₃", "note": "2p3/2 of Si in ClH2OSi, bonded to H, O and Cl, and to O of the surface; its sort is unchecked against measurements", "r²SCAN": 106.87, "HSE06": 106.96, "PBEsol": 106.65}, {"member": "Si₂Cl₆", "note": "2p3/2 of Si in Cl4HOSi2, bonded to O, Cl and Si, and to O of the surface; its sort is unchecked against measurements", "r²SCAN": 106.76, "HSE06": 106.91, "PBEsol": 106.57}], "agreement": {"margin": 0.1, "all methods": {"on_each_member's_sign": {"agree": 3, "disagree": 0}, "on_each_pair's_order": {"agree": 2, "disagree": 0, "too_close_to_tell": 1}}, "HSE06 against r²SCAN": {"on_each_member's_sign": {"agree": 3, "disagree": 0}, "on_each_pair's_order": {"agree": 2, "disagree": 0, "too_close_to_tell": 1}, "mean_difference": 0.117, "mean_absolute_difference_as_percent_of_the_mean_size": 0.1, "mean_absolute_difference_in_changes_between_members_as_percent_of_their_mean_size": 7.3}, "PBEsol against r²SCAN": {"on_each_member's_sign": {"agree": 3, "disagree": 0}, "on_each_pair's_order": {"agree": 2, "disagree": 0, "too_close_to_tell": 1}, "mean_difference": -0.233, "mean_absolute_difference_as_percent_of_the_mean_size": 0.2, "mean_absolute_difference_in_changes_between_members_as_percent_of_their_mean_size": 12.2}}}, {"quantity": "Cl 2p3/2 binding energy from the clean face's vacuum level, in eV", "methods_and_checks": ["Plane-wave PAW DFT in VASP 6.6.1, as the difference of total energies with and without a core hole, corrected on a surface for the hole's periodic images. Each functional takes the same structure, which r²SCAN+rVV10 in our DFT code relaxed, mostly from a learned potential's proposal. Each element's binding energies are tied to one measured line, so the functionals' agreement on their size shows little, and it's their changes between members that test them. The runs have a frozen core, and on our test molecules r²SCAN's 2p shifts of Al, Si, P and S were on average 6 to 7% larger than all-electron PySCF's, by up to 0.6 eV, and some metals' were off by as large a share or more. A small shift whose initial- and final-state parts nearly cancel can be off by a larger one. A member with unlike atoms of an element gives the sort that its note names. Unless the quantity names an element, that atom can be of another element from one member to the next, as the one that binds comes first. Outside metals each face has its own zero, its vacuum level, so a change of binding energy between faces includes that of their potentials, and spectra wouldn't show it as it stands. Members can differ in their site and coverage, and their own records have the known errors."], "members": [{"member": "SiCl₄", "note": "2p3/2 of Cl in Cl2HOSi, bonded to Si; its sort is unchecked against measurements", "r²SCAN": 205.03, "HSE06": 205.08, "PBEsol": 204.94}, {"member": "SiHCl₃", "note": "2p3/2 of Cl in ClH2OSi, bonded to Si; its sort is unchecked against measurements", "r²SCAN": 204.43, "HSE06": 204.45, "PBEsol": 204.31}, {"member": "Si₂Cl₆", "note": "2p3/2 of Cl in Cl4HOSi2, bonded to Si; its sort is unchecked against measurements", "r²SCAN": 205.15, "HSE06": 205.19, "PBEsol": 205.03}], "agreement": {"margin": 0.1, "all methods": {"on_each_member's_sign": {"agree": 3, "disagree": 0}, "on_each_pair's_order": {"agree": 2, "disagree": 0, "too_close_to_tell": 1}}, "HSE06 against r²SCAN": {"on_each_member's_sign": {"agree": 3, "disagree": 0}, "on_each_pair's_order": {"agree": 3, "disagree": 0}, "mean_difference": 0.0367, "mean_absolute_difference_as_percent_of_the_mean_size": 0.0, "mean_absolute_difference_in_changes_between_members_as_percent_of_their_mean_size": 4.2}, "PBEsol against r²SCAN": {"on_each_member's_sign": {"agree": 3, "disagree": 0}, "on_each_pair's_order": {"agree": 2, "disagree": 0, "too_close_to_tell": 1}, "mean_difference": -0.11, "mean_absolute_difference_as_percent_of_the_mean_size": 0.1, "mean_absolute_difference_in_changes_between_members_as_percent_of_their_mean_size": 4.2}}}, {"quantity": "O 1s binding energy from the clean face's vacuum level, in eV", "methods_and_checks": ["Plane-wave PAW DFT in VASP 6.6.1, as the difference of total energies with and without a core hole, corrected on a surface for the hole's periodic images. Each functional takes the same structure, which r²SCAN+rVV10 in our DFT code relaxed, mostly from a learned potential's proposal. Each element's binding energies are tied to one measured line, so the functionals' agreement on their size shows little, and it's their changes between members that test them. The runs have a frozen core, and on our test molecules r²SCAN's 2p shifts of Al, Si, P and S were on average 6 to 7% larger than all-electron PySCF's, by up to 0.6 eV, and some metals' were off by as large a share or more. A small shift whose initial- and final-state parts nearly cancel can be off by a larger one. A member with unlike atoms of an element gives the sort that its note names. Unless the quantity names an element, that atom can be of another element from one member to the next, as the one that binds comes first. Outside metals each face has its own zero, its vacuum level, so a change of binding energy between faces includes that of their potentials, and spectra wouldn't show it as it stands. Members can differ in their site and coverage, and their own records have the known errors."], "members": [{"member": "SiCl₄", "note": "1s of O in Cl2HOSi, bonded to H and Si; its sort is unchecked against measurements", "r²SCAN": 536.84, "HSE06": 536.87, "PBEsol": 536.77}, {"member": "SiHCl₃", "note": "1s of O in ClH2OSi, bonded to H and Si; its sort is unchecked against measurements", "r²SCAN": 536.67, "HSE06": 536.68, "PBEsol": 536.61}, {"member": "Si₂Cl₆", "note": "1s of O in Cl4HOSi2, bonded to H and Si; its sort is unchecked against measurements", "r²SCAN": 536.79, "HSE06": 536.81, "PBEsol": 536.71}], "agreement": {"margin": 0.1, "all methods": {"on_each_member's_sign": {"agree": 3, "disagree": 0}, "on_each_pair's_order": {"agree": 1, "disagree": 0, "too_close_to_tell": 2}}, "HSE06 against r²SCAN": {"on_each_member's_sign": {"agree": 3, "disagree": 0}, "on_each_pair's_order": {"agree": 2, "disagree": 0, "too_close_to_tell": 1}, "mean_difference": 0.02, "mean_absolute_difference_as_percent_of_the_mean_size": 0.0, "mean_absolute_difference_in_changes_between_members_as_percent_of_their_mean_size": 11.8}, "PBEsol against r²SCAN": {"on_each_member's_sign": {"agree": 3, "disagree": 0}, "on_each_pair's_order": {"agree": 1, "disagree": 0, "too_close_to_tell": 2}, "mean_difference": -0.07, "mean_absolute_difference_as_percent_of_the_mean_size": 0.0, "mean_absolute_difference_in_changes_between_members_as_percent_of_their_mean_size": 11.8}}}, {"quantity": "shift from the substrate's own line, of a surface atom that the species has changed, in eV", "methods_and_checks": ["Plane-wave PAW DFT in VASP 6.6.1, as the difference of total energies with and without a core hole, corrected on a surface for the hole's periodic images. Each functional takes the same structure, which r²SCAN+rVV10 in our DFT code relaxed, mostly from a learned potential's proposal. Each element's binding energies are tied to one measured line, so the functionals' agreement on their size shows little, and it's their changes between members that test them. The runs have a frozen core, and on our test molecules r²SCAN's 2p shifts of Al, Si, P and S were on average 6 to 7% larger than all-electron PySCF's, by up to 0.6 eV, and some metals' were off by as large a share or more. A small shift whose initial- and final-state parts nearly cancel can be off by a larger one. A member with unlike atoms of an element gives the sort that its note names. Unless the quantity names an element, that atom can be of another element from one member to the next, as the one that binds comes first. Outside metals each face has its own zero, its vacuum level, so a change of binding energy between faces includes that of their potentials, and spectra wouldn't show it as it stands. Members can differ in their site and coverage, and their own records have the known errors."], "members": [{"member": "SiCl₄", "note": "1s of surface O bonded to Ga, and to Si of the species; its sort is unchecked against measurements", "r²SCAN": 1.74, "HSE06": 1.78, "PBEsol": 1.63}, {"member": "SiHCl₃", "note": "1s of surface O bonded to Ga, and to Si of the species; its sort is unchecked against measurements", "r²SCAN": 1.56, "HSE06": 1.6, "PBEsol": 1.48}, {"member": "Si₂Cl₆", "note": "1s of surface O bonded to Ga, and to Si of the species; its sort is unchecked against measurements", "r²SCAN": 1.59, "HSE06": 1.63, "PBEsol": 1.49}], "agreement": {"margin": 0.1, "all methods": {"on_each_member's_sign": {"agree": 3, "disagree": 0}, "on_each_pair's_order": {"agree": 2, "disagree": 0, "too_close_to_tell": 1}}, "HSE06 against r²SCAN": {"on_each_member's_sign": {"agree": 3, "disagree": 0}, "on_each_pair's_order": {"agree": 2, "disagree": 0, "too_close_to_tell": 1}, "mean_difference": 0.04, "mean_absolute_difference_as_percent_of_the_mean_size": 2.5, "mean_absolute_difference_in_changes_between_members_as_percent_of_their_mean_size": 0.0}, "PBEsol against r²SCAN": {"on_each_member's_sign": {"agree": 3, "disagree": 0}, "on_each_pair's_order": {"agree": 2, "disagree": 0, "too_close_to_tell": 1}, "mean_difference": -0.0967, "mean_absolute_difference_as_percent_of_the_mean_size": 5.9, "mean_absolute_difference_in_changes_between_members_as_percent_of_their_mean_size": 16.7}}}]}